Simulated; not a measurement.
{"formula": "C6H8Cl4N4Pd", "space_group": "P2_1/c", "property": "refractive index and optical absorption", "method": {"name": "r²SCAN+rVV10 by independent particles, moved to HSE06's gap, without excitons, local fields, phonons or spin–orbit coupling", "program": "dft", "known_error": "In our tests on three crystals of molecules or rare-gas atoms the refractive index was 6 to 9% too high, partly because their relaxed cells are denser than the measured ones."}, "notes": ["If this gap lies between the filled and the empty d levels of Pd, excitations within that shell can absorb light far below it.", "The onsets rest on HSE06's gap, which is too narrow in such crystals, and leave out excitons, which lower a real edge and so take back much of that error, or reverse it. In our two tests, that gap lay 0.3 and 0.4 eV above the measured edge of absorption.", "Coordinates of k are in the reciprocal axes of the conventional cell."], "caution": "Some of these results are doubtful; see the notes after them.", "values": {"refractive_index_at_long_wavelengths": 1.85, "electronic_permittivity": 3.43, "refractive_index_at_589_nm": 1.9, "refractive_index_at_589_nm_by_polarisation": {"at 31° from c": 1.64, "along b": 1.96, "at 52° from a": 2.07}, "birefringence_at_long_wavelengths": 0.393, "birefringence_at_589_nm": 0.436, "abbe_number": 24, "onset_of_direct_absorption_at_1_per_μm_eV": 3.31, "onset_above_band_gap_eV": 0.22, "onset_of_direct_absorption_at_10_per_μm_eV": 4.61, "direct_absorption_at_589_nm_per_μm": 0, "efficiency_of_an_ideal_solar_cell_0.5_μm_thick_by_direct_absorption_percent": 2.0}, "structure": {"cell": {"a": 4.649, "b": 10.574, "c": 11.854, "beta": 110.95}, "sites": [["Pd", "2a", 0, 0, 0], ["C", "4e", 0.1522, 0.1075, 0.4227], ["C", "4e", 0.1969, 0.5925, 0.8729], ["C", "4e", 0.3507, 0.0036, 0.4525], ["N", "4e", 0.0741, 0.0468, 0.6985], ["N", "4e", 0.101, 0.573, 0.168], ["H", "4e", 0.1747, 0.2011, 0.4612], ["H", "4e", 0.2539, 0.0884, 0.7679], ["H", "4e", 0.2622, 0.6891, 0.8651], ["H", "4e", 0.2983, 0.6218, 0.2162], ["Cl", "4e", 0.2597, 0.1487, 0.1442], ["Cl", "4e", 0.3498, 0.6559, 0.5999]], "relaxed_in": "r²SCAN+rVV10", "starting_structure": "a measured one from the Crystallography Open Database"}, "ground_state": {"method": "r²SCAN+rVV10", "program": "dft", "energy_above_hull_meV_per_atom": 209, "magnetic_order": "none"}, "notes_on_the_results": {"notes": ["Every transition is moved up by 1.40 eV, which makes the least direct gap 3.16 eV, as in HSE06. The band gap in HSE06 is 3.09 eV, and without phonons nothing is absorbed between the two.", "The transition across r²SCAN+rVV10's least direct gap, at the zone-boundary point k = (0.5, 0, 0), is forbidden or nearly so: its Kane energy 2|p|²/m is under 0.01 eV. The first transition at that point whose mean Kane energy is 1 eV or more lies 2.56 eV higher.", "Some polarisation reaches 1 per μm at 3.27 eV, and at 4.92 eV all of them do, a spread of 1.64 eV. The first polarisation lies at 41° from c and the last at 33° from a, 77° apart. In between, the strongest absorption falls back to 0.87 per μm, at 4.10 eV.", "Up to 10 eV, the mean ε₂, smoothed by 0.1 eV, has 5 peaks, of which the lowest in energy and the most prominent are 0.28 at 3.6 eV, 2.0 at 4.9 eV, 6.2 at 6.2 eV and 3.6 at 8.2 eV.", "Sunlight (AM1.5G) offers 1.4 mA/cm² above the band gap of 3.09 eV, of which a film 500 nm thick on a mirror, with no reflection at its front, absorbs 0.8 by direct transitions. With only the radiative loss of a perfect absorber with that gap, a film's efficiency would be 2.0%.", "Spin–orbit coupling, which is left out, narrows the band gap by 0.07 eV, and may move the onsets by as much.", "The remaining notes are on the crystal's structure and ground state.", "In our tests on crystals of molecules, so narrow a gap in r²SCAN+rVV10 was typically 25 to 40% narrower than HSE06's."]}, "run_times": {"this_property": ["HSE06 single point with band energies (46 atoms, 20 k-points, bands at 8 k-points): 52 s on 32 vCPUs (Intel Xeon).", "r²SCAN+rVV10 single point with independent-particle optics (46 atoms, 32 k-points, 231 bands, k·p interpolation between the k-points): 53 s on 16 vCPUs (Intel Xeon).", "r²SCAN+rVV10 single point with independent-particle optics (46 atoms, 32 k-points, 1 k-point for the optics, 72 empty bands): 38 s on 16 vCPUs (Intel Xeon).", "Together these used 52 vCPU-minutes."]}}